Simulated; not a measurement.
{"formula": "V3Rh5", "space_group": "Cmmm", "property": "electric field gradients and quadrupole couplings", "method": {"name": "r²SCAN", "program": "dft", "known_error": "In our tests on 74 crystals, none a known magnet or with a U, 83 quadrupole couplings lay typically 10% from the measured ones, but small ones can be far off, and in four salts with nearly degenerate d orbitals Fe's Mössbauer splittings were mostly 1.6 to 3 times too large."}, "notes": ["The gradients are those of the magnetic state, whose order, uneven filling of the orbitals or slight distortion can give a site a gradient or an asymmetry that the structure's symmetry forbids. An NQR line leaves out the hyperfine field of that order, which would split it.", "The remaining notes are on the crystal's structure and ground state.", "r²SCAN can give a metal moments that are too large, or that the real one lacks, and can choose the wrong order."], "caution": "Some of these results are doubtful; see the notes after them.", "structure": {"cell": {"a": 7.362, "b": 7.732, "c": 3.799}, "sites": [["V", "2a", 0, 0, 0], ["V", "4j", 0, 0.2679, 0.5], ["Rh", "2b", 0.5, 0, 0], ["Rh", "4e", 0.25, 0.25, 0], ["Rh", "4h", 0.235, 0, 0.5]], "relaxed_in": "r²SCAN", "starting_structure": "a calculated one from the Alexandria database"}, "values": {"sites": null}, "ground_state": {"method": "r²SCAN", "program": "dft", "energy_above_hull_meV_per_atom": 22, "magnetic_order": "antiferromagnetic"}, "notes_on_the_results": {"notes": ["The gradients are for atoms at rest. Vzz is the tensor's principal value of largest size, in 10²¹ V/m², and η its asymmetry. C_Q is the size of eQVzz/h, for ⁵¹V, which has spin 7/2 and Q = −52 mb (Stone, IAEA, INDC(NDS)-0833, 2021). A site's number counts its element's sites in the structure's order. None is given as a value, since a gradient at V didn't settle.", "At V1, Vzz = −1.22 along c and η = 0.23, so ⁵¹V has C_Q = 1.53 MHz and its highest NQR line at 0.326 MHz.", "The gradient at V2 didn't settle, since its Vzz of about −0.13 changes by 0.04 on a coarser mesh of k-points.", "By Löwdin's projections, V1's d orbitals hold 3.79 electrons, and dxy + dx²−y² − (dxz + dyz)/2 − dz² is −0.01, with z along the axis of Vzz. These counts move charge from anions to cations, so they compare only between sites with like neighbours, and to about 0.03 electron. A positive imbalance makes Vzz more positive, but uneven p orbitals, which aren't counted, often outweigh it.", "Vzz at other sites: Rh1 +4.23 (with η = 0.84, so of unsure sign), Rh2 −2.65, Rh3 +2.32.", "At another element's site that isn't called unsure, a coarser mesh of k-points may change the gradient by up to a quarter, or by 0.04 × 10²¹ V/m² where it is small."]}, "run_times": {"this_property": ["r²SCAN single point with electric field gradients, 2 runs (16 atoms, spin-polarised): 37 s (400 k-points) and 56 s (864 k-points) on 16 vCPUs (AMD EPYC).", "r²SCAN single point (16 atoms, 450 k-points, spin-polarised): 64 s on 16 vCPUs (AMD EPYC).", "Together these used 42 vCPU-minutes."]}}